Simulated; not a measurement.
{"step": "Mo(NH2)Br* → MoBr* + NH2*", "face": "β-Mo₂N(001)", "about": "Part of a network of reactions for the thermal atomic layer deposition of Mo2N on itself. The slab was cut from the crystal at rev-vdW-DF2's lattice (a = 4.244, c = 7.987 Å), and is 10.3 Å thick, with its lowest 67% of atoms held and Mo and N outermost. In rev-vdW-DF2 it had the lowest surface energy of 12 endings with the film's own formula, of 8 low-index faces that aren't polar, each in its smallest cell. In rev-vdW-DF2's tests of this slab with Cl, CO and an adatom, a finer k-mesh than the energies' moved an energy of adsorption by up to 0.03 eV (1.3%), a wider cell (where the site was the same) by 0.01 eV (0.4%), and more held layers by 0.01 eV (0.6%), where the percentages are of those energies' mean size. In rev-vdW-DF2 3.5% of the bulk crystal's phonon modes are imaginary, down to 125i cm⁻¹, so it may distort, though this slab didn't. By that functional's static energies this ending would take up more N wherever the film is stable, so a lone fragment here binds to a face that would probably be partly covered. Vibrations are taken on a rigid slab, so by the reduced mass the stretch of a bond to one of its N, other than H's, can be a quarter or more too low. The film is taken to be this form of the crystal, though it may grow in another, or be amorphous.", "method": "Plane-wave PAW DFT in our DFT code. rev-vdW-DF2 made the structures and vibrations, from starts that learned potentials proposed, and r²SCAN+rVV10, optB88-vdW and RPBE are single points on those structures. optB88-vdW is close kin to rev-vdW-DF2, so their agreement shows little, and RPBE has no dispersion, so it binds large fragments too weakly. A star marks what is adsorbed. Each fragment is alone in its cell on a clean face, where a film that grows is crowded and rough. Energies are electronic, with no zero-point energy unless they say so. The slab is Mo72N36, with its lowest 72 atoms held, in a cell of 1.08 nm² by 25 Å, with a dipole correction. Its k-mesh is 2×2 shifted for structures and 3×3 shifted for energies, which are extrapolated from a Gaussian smearing of 0.2 eV. Each energy had a search for lower electronic states. rev-vdW-DF2's also tested for a magnet, and the other methods have spin only where it found one. Wavenumbers are with the slab held still, so by the reduced mass the stretch of a bond to one of its atoms is too low, by up to about half where that atom is much the lighter. Reactants and products are each at their lowest found, and apart, from runs that aren't among those timed here. Atoms count as bonded within 1.22 times the sum of their covalent radii plus 0.1 Å, and hollows of different stacking aren't told apart.", "search": "The learned potential PET-MAD began 18 scans and 40 guesses with the bonds half made, and refined the lowest, which it also tried at 24 other places. Another learned potential climbed from 32 copies of the lowest tops. DFT tried 3 of the lowest paths, and a lower one may exist. Moves between sites and conformers are taken to be faster than the step. One calculator jumped between all these structures, which is the likely cause of any warning on its trajectory's energy.", "known_errors": ["Against 15 barriers of small molecules on Ru, Rh, Ir and NiAl, derived from measurements (three are those of functionals that match molecular beams, one of them RPBE), the mean absolute error was 0.41 eV (46% of the mean size) in rev-vdW-DF2, 0.50 (55%) in r²SCAN+rVV10, 0.35 (39%) in optB88-vdW and 0.16 (18%) in RPBE. On average rev-vdW-DF2 put the 7 from the gas 0.56 eV (77%) too low, the 5 splittings on the surface 0.29 eV (31%) too low and the 3 recombinations 0.28 eV (22%) too high. In rev-vdW-DF2, 29 differences between them of over 0.2 eV (0.87 on average) were 58% off, and 86% had the right sign. So rev-vdW-DF2 missed our pass mark (0.2 eV and 25%, with differences under 50% off and 85% right in sign). RPBE met it. Trends between faces are barely tested. No measured case had a halogen, a precursor or a large ligand, or was on Mo or a silicide.", "In all 26 whole reactions that were checked against tabulated enthalpies (of metal halides, carbonyls and RuO₄), all four methods put the way from the gaseous precursor to the film too far uphill, by a mean 1.6 to 1.9 eV a molecule (47% to 57% of the mean size). Their spread doesn't show this error, and how it's shared among the steps is unknown.", "A random 162 steps were searched again on PET-MAD alone, about three times as hard and from another seed. In rev-vdW-DF2 its top was over 0.1 eV lower (about 14% of a typical barrier) in 24, and that much higher in 11. Only 10 of the lower ones were converged saddles that lead to the products, and those were at most 0.5 eV lower.", "As a test of the program alone, VASP made r²SCAN+rVV10 single points on the same structures for 1099 steps of smaller fragments without spin. Its barriers differed from our DFT code's by a mean 0.004 eV (0.6% of their mean size), and by at most 0.03."], "outcome": "The top is a saddle that was converged on DFT's forces, with a negative curvature along its mode. DFT relaxations from its two sides gave the structures before and after it. Those could stop at 0.05 eV/Å, so either may be a shelf and no true minimum.", "top_above_the_reactants_eV": {"rev-vdW-DF2": 1.16, "r²SCAN+rVV10": 1.16, "optB88-vdW": 1.15, "RPBE": 1.21, "range": "0.06 eV, 5% of their mean size (0.01 eV without RPBE)"}, "reaction_energy_eV": {"rev-vdW-DF2": 0.7, "r²SCAN+rVV10": 0.76, "optB88-vdW": 0.74, "RPBE": 0.56, "range": "0.20 eV, 29% of their mean size (0.06 eV without RPBE)", "signs": "agree"}, "rates": {"about": "By transition-state theory, at kT/h over the highest in free energy of the top and the two sides, with no tunnelling, diffusion or count of equivalent paths. Where two fragments meet, a constant is per site, and is to be multiplied by both coverages. The adsorbate's atoms vibrate harmonically on a rigid slab, with imaginary modes and those under 50 cm⁻¹ raised to that, which understates the entropy of what is loosely bound.", "°C": [200, 300, 400], "forward": {"rev-vdW-DF2_zero_point_change_to_the_top_eV": -0.03, "rev-vdW-DF2_prefactor_over_the_top_at_300_°C_per_s": "8.8e+12", "log10_rate_constant_per_s": {"rev-vdW-DF2": [0.9, 3.1, 4.6], "r²SCAN+rVV10": [0.9, 3.1, 4.6], "optB88-vdW": [1.1, 3.2, 4.7], "RPBE": [0.4, 2.6, 4.2], "range": [0.7, 0.6, 0.5], "range_without_RPBE": [0.2, 0.1, 0.1]}}, "backward": {"rev-vdW-DF2_zero_point_change_to_the_top_eV": -0.03, "rev-vdW-DF2_prefactor_over_the_top_at_300_°C_per_s": "3.6e+12", "log10_rate_constant_per_s": {"rev-vdW-DF2": [7.9, 8.8, 9.3], "r²SCAN+rVV10": [8.6, 9.3, 9.8], "optB88-vdW": [8.5, 9.2, 9.7], "RPBE": [5.9, 7.1, 7.9], "range": [2.7, 2.2, 1.9], "range_without_RPBE": [0.7, 0.5, 0.5]}}}, "in_rev-vdW-DF2": {"apart": {"Mo(NH2)Br*": "Mo to 4 Mo; Br to 1 Mo; N to 1 Mo", "MoBr*": "Mo to 5 Mo", "NH2*": "N to 2 Mo"}, "along_the_path": {"before": {"eV_against_the_top_on_the_structures_mesh": -1.16, "parting_Mo1–N3_Å": 2.08, "bonded": "Mo to 4 Mo; Br to 1 Mo; N to 1 Mo"}, "top": {"eV_against_the_top_on_the_structures_mesh": 0.0, "parting_Mo1–N3_Å": 2.84, "bonded": "Mo to 4 Mo; Br to 1 Mo; N to 2 Mo"}, "after": {"eV_against_the_top_on_the_structures_mesh": -0.38, "parting_Mo1–N3_Å": 3.6, "bonded": "Mo to 5 Mo; Br to 1 Mo; N to 2 Mo"}}, "at_the_top": {"bonds_to_the_slab_Å": {"Mo1–Mo(s)": [2.25, 2.66, 2.94, 3.11], "Br2–Mo(s)": [2.68], "N3–Mo(s)": [2.17, 2.42]}, "own_bonds_Å": {"Mo1–Br2": 2.54, "N3–H4": 1.03, "N3–H5": 1.02}, "bader_charge_e": -0.69, "bader_charges_e": {"Mo1": 0.34, "Br2": -0.53, "N3": -1.18, "H4": 0.33, "H5": 0.35}, "work_function_eV": {"clean": 4.15, "with_it": 3.94}, "d_band_centre_of_the_bonded_atoms_when_clean_eV": -0.29, "largest_move_of_a_slab_atom_Å": 0.32, "wavenumbers_cm-1": "168i 54 71 110 132 197 226 228 434 568 628 737 1467 3272 3413", "structure_Å": "Mo1 0.00 0.00 1.54; Br2 1.31 -1.97 2.48; N3 -1.80 2.20 1.53; H4 -0.93 2.49 2.01; H5 -2.56 2.19 2.22; Mo(s) -1.64 -1.94 -0.26; Mo(s) 1.24 0.85 -0.13; Mo(s) -1.78 0.91 -0.21; Mo(s) 1.22 -2.04 -0.20; Mo(s) -1.75 3.79 -0.29"}}, "doubts": ["Some of these results are doubtful; see the notes after them."], "notes_on_the_results": {"doubts": ["Mo(NH2)Br* had the program's warning on its electronic state: density in vacuum.", "The top had the program's warning on its electronic state: density in vacuum."]}, "run_times": ["a search for a fragment's poses with the learned potential PET-MAD (113 atoms): 658 s on 16 vCPUs (AMD EPYC).", "a search for a step's saddles with the learned potential PET-MAD (113 atoms): 550 s on 16 vCPUs (AMD EPYC).", "rev-vdW-DF2 search for a saddle and its ends in our DFT code, with the learned potential PET-MAD choosing the steps (113 atoms): 2,051 s on 16 vCPUs (Intel Xeon).", "rev-vdW-DF2 relaxation of a slab in our DFT code (108 atoms): 56 s on 16 vCPUs (AMD EPYC).", "rev-vdW-DF2 single point on a slab in our DFT code, with a search for lower electronic states, 3 runs (108 to 113 atoms): 35 to 521 s each on 16 vCPUs (AMD EPYC, Intel Xeon).", "r²SCAN+rVV10 single point on a slab in our DFT code, with a search for lower electronic states, 2 runs (108 to 113 atoms): 286 to 332 s each on 16 vCPUs (AMD EPYC, Intel Xeon).", "optB88-vdW single point on a slab in our DFT code, with a search for lower electronic states, 2 runs (108 to 113 atoms): 67 to 247 s each on 16 vCPUs (AMD EPYC, Intel Xeon).", "RPBE single point on a slab in our DFT code, with a search for lower electronic states, 2 runs (108 to 113 atoms): 107 to 180 s each on 16 vCPUs (Intel Xeon).", "searches for saddles and their ends with a learned potential, and not DFT (113 atoms): 24 s on one shared H100.", "rev-vdW-DF2 force constants of an adsorbate by finite differences in our DFT code (113 atoms): 1,382 s on 16 vCPUs (Intel Xeon)."]}